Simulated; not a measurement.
{"formula": "CoMn5O12", "space_group": "C2/m", "property": "band gap and magnetic moments under pressure", "method": {"name": "r²SCAN+U+rVV10 (U = 2.3 eV on Co and 1.7 eV on Mn), from cells of slightly less and more volume with the shape and atoms relaxed, at 0 K", "program": "dft", "known_error": "In our tests of r²SCAN on nine mostly stiff crystals without moments, the gap's dE/d ln V was on average 1.0 eV from the measured one and its dE/dP 7 meV per GPa, though a soft crystal's error per GPa can be many times that, and those tests say nothing of a magnet's slopes."}, "notes": ["Its molecules, chains or layers are only weakly bound to one another, so the modulus, and any slope per GPa, is rough.", "The remaining notes are on the crystal's structure and ground state.", "In our tests on oxides, the gap in r²SCAN with a U missed measured ones by 0.5 eV on average, and was about as often too wide as too narrow.", "r²SCAN+U+rVV10 can choose the wrong magnetic order, or give one to a crystal that really has none."], "values": {"gap_slope_with_pressure_meV_per_GPa": -39.3, "gap_slope_with_log_volume_eV": 1.73, "least_direct_gap_slope_with_log_volume_eV": null, "log_moment_slope_with_log_volume": 0.12, "hydrostatic_bulk_modulus_GPa": 44.1}, "structure": {"cell": {"a": 4.944, "b": 8.564, "c": 8.955, "beta": 79.4}, "sites": [["Co", "2a", 0, 0, 0], ["Mn", "2d", 0, 0.5, 0.5], ["Mn", "4g", 0, 0.3333, 0], ["Mn", "4h", 0, 0.1667, 0.5], ["O", "4i", 0.2028, 0, 0.3922], ["O", "4i", 0.3663, 0, 0.8933], ["O", "8j", 0.1298, 0.1654, 0.1067], ["O", "8j", 0.2025, 0.3332, 0.3921]], "relaxed_in": "r²SCAN+U+rVV10 (U = 2.3 eV on Co and 1.7 eV on Mn)", "starting_structure": "a calculated one from the Alexandria database"}, "ground_state": {"method": "r²SCAN+U+rVV10", "program": "dft", "energy_above_hull_meV_per_atom": 97, "band_gap_eV": 1.76, "magnetic_order": "ferromagnetic"}, "notes_on_the_results": {"notes": ["With 2% less and more volume (steps of 0.02 in ln V), and the shape and atoms relaxed, in the same magnetic order, the pressure changes by +0.99 and −0.77 GPa, which is a bulk modulus of 44.1 GPa. Each 1% of volume changes a by 0.05%, b by 0.06% and c by 0.86%, and the angles too.", "The r²SCAN+U+rVV10 gap changes by −35 meV when squeezed and by +34 meV when stretched, so dE/d ln V is 1.73 eV and dE/dP is −39.3 meV per GPa.", "The least direct gap is given no slope, since the cell folds the bands of a smaller one.", "The integral of the spin density's size, which is 0.99 μB per atom, changes by −0.24% when squeezed and by +0.23% when stretched, so d ln m/d ln V is 0.12. The net moment doesn't change."]}, "run_times": {"this_property": ["r²SCAN+U+rVV10 relaxation in a fixed cell, 7 runs (18 atoms, 245 k-points, spin-polarised): from 26 s (1 step) to 2.3 min (4 steps) on 16 vCPUs (AMD EPYC), summing to 8.1 min.", "r²SCAN+U+rVV10 single point with band energies, 3 runs (18 atoms, 245 k-points, spin-polarised): from 22 s (bands at 61 k-points) to 68 s (bands at 86 k-points) on 16 vCPUs (AMD EPYC), summing to 2.0 min.", "Together these used 2.7 vCPU-hours."]}}